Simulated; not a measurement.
{"formula": "Cu5AuGe2", "space_group": "I4/mmm", "property": "electric field gradients and quadrupole couplings", "method": {"name": "r²SCAN", "program": "dft", "known_error": "These runs use's own PAW data, which differ from the ground state's."}, "notes": ["The gradients are for atoms at rest. Vzz is the tensor's principal value of largest size. A coupling is the size of eQVzz/h, for the isotope's tabulated quadrupole moment Q (Stone, IAEA, INDC(NDS)-0833, 2021). A site's number counts its element's sites in the structure's order.", "Spin–orbit coupling is left out, which can move the gradients at and beside Au. In our tests it moved some heavy elements' by next to nothing, and Bi's in Bi₂Se₃ by over half."], "caution": "Some of these results are doubtful; see the notes after them.", "values": {"sites": {"Cu1": {"Vzz_1e21_V_per_m2": -1.75, "asymmetry": 0.0, "isotope": "63Cu", "quadrupole_coupling_size_MHz": 9.3, "highest_NQR_line_MHz": 4.65}, "Cu2": {"Vzz_1e21_V_per_m2": -2.68, "asymmetry": 0.11, "isotope": "63Cu", "quadrupole_coupling_size_MHz": 14.3, "highest_NQR_line_MHz": 7.14}, "Au": {"Vzz_1e21_V_per_m2": -11.2, "asymmetry": 0.0, "Vzz_axis": "along c", "isotope": "197Au", "quadrupole_coupling_size_MHz": 148, "highest_NQR_line_MHz": 73.8}, "Ge": {"Vzz_1e21_V_per_m2": 3.05, "asymmetry": 0.42, "isotope": "73Ge", "quadrupole_coupling_size_MHz": 14.5, "highest_NQR_line_MHz": 2.38}}}, "structure": {"cell": {"a": 5.37, "c": 7.434}, "sites": [["Cu", "2a", 0, 0, 0], ["Cu", "8f", 0.25, 0.25, 0.25], ["Au", "2b", 0, 0, 0.5], ["Ge", "4c", 0, 0.5, 0]], "relaxed_in": "r²SCAN", "starting_structure": "a calculated one from the Alexandria database"}, "ground_state": {"method": "r²SCAN", "program": "dft", "energy_above_hull_meV_per_atom": 109, "magnetic_order": "none"}, "notes_on_the_results": {"notes": ["By Löwdin's projections in the DFT code, Au's d orbitals hold 9.64 electrons, and dxy + dx²−y² − (dxz + dyz)/2 − dz² is −0.06, with z along the axis of Vzz. These counts move charge from anions to cations, so they compare only between sites with like neighbours, and to about 0.03 electron. A positive imbalance makes Vzz more positive, but uneven p orbitals, which aren't counted, often outweigh it.", "The gradient at Au is less sure than the known error says. Those of linear gold(I) were 11 to 38% too small, and those of square-planar gold(III) up to 1.9 mm/s off, most of all where the measured one is near zero.", "At Cu1, Cu2 and Ge, a coarser mesh of k-points may change the gradient by up to a quarter, or by 0.04 × 10²¹ V/m² where it is small."]}, "run_times": {"this_property": ["r²SCAN single point with electric field gradients (8 atoms, 16×16×16 k-mesh): 56 s on 4 vCPUs (Intel Xeon).", "r²SCAN single point with electric field gradients on a coarser k-mesh as a check (8 atoms, 12×12×12 k-mesh): 58 s on 4 vCPUs (Intel Xeon).", "r²SCAN single point (8 atoms, 10×10×10 k-mesh): 38 s on 4 vCPUs (AMD EPYC).", "Together these used 10 vCPU-minutes."]}}